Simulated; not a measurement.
{"formula": "KNaEuTaO5", "space_group": "P4/nmm", "property": "dielectric response", "method": {"name": "r²SCAN finite displacements for the vibrations and the Born charges, by forces and Berry phases, and HSE06 perturbation theory for the electronic permittivity, at 0 K, in its magnetic order", "program": "dft", "known_error": "In our tests of this method on magnetic insulators in which HSE06 gave a value, most of them with a U, the electronic permittivity was typically 5% from the measured one (12 crystals, whose mean errors reached 10%), and the static one typically 7% (15, many measured at room temperature, whose mean errors reached 21%)."}, "notes": ["Perturbation theory here doesn't take r²SCAN with spin, so the electronic permittivity is HSE06's, on the same structure. In our tests HSE06's electronic permittivity was 5% below the measured one in MnO, but 20 and 51% above it in two compounds of Eu.", "The indices and the reflectance, at normal incidence, hold well below the gap and above the vibrations, and the polarisability is by Clausius and Mossotti's relation. A single permittivity is a mean over directions, and the single index and the reflectance follow from the mean electronic permittivity. The principal indices are listed lowest first, and the birefringence is their spread.", "Tensors have x along a and y in the plane of a and b, and a Born tensor is that of the atom at its site's listed position, with a row for each direction of the field. An element's sites are numbered in the structure's order.", "The listed frequencies are harmonic, at Γ and transverse, with each degenerate set given once. Stability away from Γ wasn't calculated.", "The values leave out spin–orbit coupling.", "The remaining notes are on the crystal's structure and ground state.", "r²SCAN puts Eu's filled 4f levels too high, which narrows the gap of a compound of divalent Eu or closes it, and its volume can be 5% too small. It also binds trivalent Eu too weakly, by about 0.6 eV for each Eu atom beyond its usual error, in our test against measurement.", "Beside the open 4f shell of trivalent Ce, Eu or Yb, the gap in r²SCAN usually opens at the 4f levels, and was 4 to 8 times too narrow in our tests on five oxides.", "r²SCAN can choose the wrong magnetic order, or give one to a crystal that really has none."], "caution": "Some of these results are doubtful; see the notes after them.", "structure": {"origin_choice": 2, "cell": {"a": 5.683, "c": 8.214}, "sites": [["K", "2a", 0.75, 0.25, 0], ["Na", "2c", 0.25, 0.25, 0.242], ["Eu", "2b", 0.75, 0.25, 0.5], ["Ta", "2c", 0.25, 0.25, 0.7404], ["O", "2c", 0.25, 0.25, 0.9649], ["O", "8j", 0.0185, 0.0185, 0.6693]], "relaxed_in": "r²SCAN", "starting_structure": "a measured one from the Crystallography Open Database"}, "values": {"static_permittivity": 12.2, "electronic_permittivity": 3.22, "ionic_permittivity": 9.02, "refractive_index": 1.79, "principal_refractive_indices": [1.754, 1.813, 1.813], "birefringence": 0.059, "reflectance_below_the_gap": 0.081, "electronic_polarisability_Å3_per_formula_unit": 13.5, "static_permittivity_tensor": [[12.6, 0, 0], [0, 12.6, 0], [0, 0, 11.6]], "electronic_permittivity_tensor": [[3.29, 0, 0], [0, 3.29, 0], [0, 0, 3.08]], "born_charges_e": [{"site": "K", "mean": 1.25, "tensor": [[1.18, 0, 0], [0, 1.18, 0], [0, 0, 1.39]]}, {"site": "Na", "mean": 1.16, "tensor": [[1.13, 0, 0], [0, 1.13, 0], [0, 0, 1.2]]}, {"site": "Eu", "mean": 3.36, "tensor": [[3.74, 0, 0], [0, 3.74, 0], [0, 0, 2.6]]}, {"site": "Ta", "mean": 4.52, "tensor": [[5.06, 0, 0], [0, 5.06, 0], [0, 0, 3.46]]}, {"site": "O1", "mean": -1.84, "tensor": [[-1.12, 0, 0], [0, -1.12, 0], [0, 0, -3.27]]}, {"site": "O2", "mean": -2.11, "tensor": [[-2.5, -0.26, -0.69], [-0.26, -2.5, -0.69], [-0.29, -0.29, -1.34]]}], "infrared_active_frequencies_cm-1": [81, 105, 148, 171, 177, 239, 255, 280, 331, 380, 592, 727, 817], "permittivity_that_each_adds": [2.08, 0.04, 2.5, 0.34, 0.13, 0.13, 0.06, 0.58, 2.2, 0.31, 0.46, 0.14, 0.04], "other_optical_frequencies_cm-1": [70, 83, 122, 127, 141, 145, 147, 172, 200, 201, 232, 273, 276, 347, 357, 434, 475, 535, 546, 561, 601, 742, 816], "highest_polar_longitudinal_frequency_cm-1": 849}, "ground_state": {"method": "r²SCAN", "program": "dft", "energy_above_hull_meV_per_atom": 0, "magnetic_order": "antiferromagnetic"}, "notes_on_the_results": {"notes": ["Of the 9.02 that the ions add to the mean permittivity, 2.50 comes from the vibration at 148 cm⁻¹ (kinetic energy 30% Eu, 28% O, 23% Ta and 19% K), 2.20 from that at 331 cm⁻¹ (83% O and 15% Ta) and 2.08 from that at 81 cm⁻¹ (89% K). The polar vibrations' mean frequency, weighted by what each adds and taken over inverse squares, is 136 cm⁻¹.", "The lowest optical vibration's kinetic energy is 93% K, and the highest one's 97% O.", "Where the gap without exact exchange is narrow or closed, as it is here, HSE06's electronic permittivity can be far off.", "The structure's symmetry forbids piezoelectricity.", "For comparison, the crystal was relaxed again and calculated wholly in PBEsol, with a U of 8.8 eV on Eu. Its volume there is 0.8% smaller. Its gap on the k-mesh is then 2.73 eV. That gives a mean electronic permittivity of 3.54 and a static one of 13.6, with the lowest vibration at 66 cm⁻¹. That relaxation, and any run in PBEsol with phonons or Berry phases, count in this record's times, but not in its values.", "The remaining notes are on the crystal's structure and ground state.", "Its Eu has a moment of about 6 μB, which marks it as trivalent, or nearly so. The real trivalent ion has no moment in its ground state, since its orbital moment, which is left out here, cancels its spin. r²SCAN also puts its one empty majority-spin 4f level at or just above the Fermi level, which closes any real gap or makes it far too narrow."]}, "run_times": {"this_property": ["r²SCAN finite-difference Γ-point phonons with their ground state (18 atoms, 96 k-points, spin-polarised): 6.6 min on 16 vCPUs (AMD EPYC).", "r²SCAN single point with Berry-phase polarisation, 18 runs (18 atoms, 245 k-points, spin-polarised): 18 to 69 s each on 16 vCPUs (AMD EPYC), summing to 12 min.", "HSE06 single point (18 atoms, 36 k-points, spin-polarised): 49 s on 16 vCPUs (AMD EPYC).", "HSE06 DFPT permittivity and Born charges with their ground state (18 atoms, 36 k-points, further k-points of its own for the field's response, spin-polarised): 4.1 min on 32 vCPUs (AMD EPYC).", "PBEsol+U single point, 5 runs (18 atoms, spin-polarised): from 13 s (36 k-points, light settings) to 39 s (150 k-points) on 4 vCPUs (AMD EPYC), summing to 96 s.", "PBEsol+U search for the lowest filling of the orbitals, 2 runs (18 atoms, spin-polarised, light settings): 13 s (18 k-points) and 36 s (8 k-points) on 4 vCPUs (AMD EPYC).", "PBEsol+U relaxation (18 atoms, 36 k-points, spin-polarised, 6 steps): 35 s on 4 vCPUs (AMD EPYC).", "PBEsol+U single point with band energies, 2 runs (18 atoms, 150 k-points, spin-polarised): 20 s (bands at 23 k-points) and 22 s (bands at 43 k-points) on 16 vCPUs (AMD EPYC).", "PBEsol+U DFPT Γ-point phonons, permittivity and Born charges with their ground state (18 atoms, 64 k-points, 64-point k-mesh for the field's response in a reduced basis, spin-polarised): 17 min on 16 vCPUs (AMD EPYC).", "Together these used 12 vCPU-hours."]}}